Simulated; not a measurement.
{"formula": "Ba2ZnAsN", "space_group": "P2_1/m", "property": "lattice thermal conductivity", "of": {"temperature_K": 300}, "method": {"name": "the phonons' Boltzmann equation with three-phonon, four-phonon and isotope scattering, and wave-like tunnelling between branches, on forces from r²SCAN+rVV10", "program": "The DFT code, phono3py 4.13 and FourPhonon 1.3, with our own scripts for the force constants", "known_error": "In our test of r²SCAN near 300 K on 44 crystals that are bonded in three dimensions, it lay typically 13% above single crystals' measured values and 50% above polycrystals', and one in ten was off by a factor of 2."}, "notes": ["The crystal is taken as perfectly ordered, and any mixing of its elements on one kind of site, as in a solid solution, would usually lower the conductivity, and greatly if their masses differ widely.", "The conductivity is a mean over directions, for the perfect lattice as it is at 0 K, whether or not that survives to this temperature.", "The force constants were fitted to the forces in 142 randomly displaced supercells, with Born charges found by perturbation theory with r²SCAN.", "The strongest bonds set the cubic forces' share, which says little of a loosely held atom.", "The carriers' medians are weighted by the heat that each mode carries, and that of the free path needn't be the product of the other two. These medians follow whichever modes still carry the heat, so more scattering can raise them.", "Branches are counted from the lowest at each wavevector.", "The phonons' mesh has 945 wavevectors, and a listed mode's share of the heat is that of all its equivalent wavevectors together. The modes nearest Γ also stand for the longer waves that the mesh misses, so their shares, and those of the lowest frequencies, depend on the mesh.", "Tunnelling between branches is in the conductivity, and is left out of the shares of the heat and of the medians.", "An element's sites are numbered in the order in which the structure lists them.", "Wavevectors q are in the reciprocal axes of the conventional cell."], "caution": "The crystal's structure or ground state is in some doubt; see the notes after the results.", "values": {"conductivity_W_per_m_K": 2.6, "conductivity_by_axis_W_per_m_K": {"a": 2.1, "b": 3.5, "c": 1.9}, "principal_conductivities_W_per_m_K": [1.8, 2.4, 3.5], "isotopically_pure_conductivity_W_per_m_K": 2.6, "conductivity_in_100_nm_grains_W_per_m_K": 1.8, "conductivity_by_axis_within_one_100_nm_grain_W_per_m_K": {"a": 1.4, "b": 2.7, "c": 1.3}, "frequency_below_which_heat_is_carried_in_100_nm_grains_cm-1": {"50%": 53, "90%": 136}, "percent_of_heat_by_the_lowest_three_branches_in_100_nm_grains": 57, "lattice_thermal_diffusivity_mm2_per_s": 1.7, "isochoric_heat_capacity_MJ_per_m3_K": 1.5, "heat_carriers": {"median_free_path_nm": 25, "median_speed_km_per_s": 1.9, "median_lifetime_ps": 12, "percent_of_heat_capacity_that_carries_half_the_heat": 1.4}, "frequency_below_which_heat_is_carried_cm-1": {"50%": 40, "90%": 110}, "percent_of_heat_by_frequency_cm-1": {"0 to 25": 28, "25 to 50": 33, "50 to 75": 18, "75 to 100": 8, "100 to 125": 4, "125 to 150": 2, "150 to 175": 0, "175 to 200": 0, "200 to 225": 0, "225 to 250": 1, "over 250": 4}, "percent_of_heat_by_branch": {"1": 22, "2": 24, "3": 23, "4": 5, "5": 5, "6": 2, "7 to 30": 20}, "modes_that_carry_the_most_heat": [{"branch": 3, "at": "q = (0, 1/15, 0)", "equivalent_wavevectors": 2, "frequency_cm-1": 23, "speed_km_per_s": 4.3, "lifetime_ps": 56, "percent_of_heat": 2.6}, {"branch": 3, "at": "q = (0, 0, 1/7)", "equivalent_wavevectors": 2, "frequency_cm-1": 20, "speed_km_per_s": 3.8, "lifetime_ps": 61, "percent_of_heat": 2.2}, {"branch": 2, "at": "q = (1/9, 0, 0)", "equivalent_wavevectors": 2, "frequency_cm-1": 12, "speed_km_per_s": 2.2, "lifetime_ps": 180, "percent_of_heat": 2.1}, {"branch": 1, "at": "q = (0, 0, 1/7)", "equivalent_wavevectors": 2, "frequency_cm-1": 11, "speed_km_per_s": 2.1, "lifetime_ps": 180, "percent_of_heat": 1.9}, {"branch": 3, "at": "q = (1/9, 1/15, 0)", "equivalent_wavevectors": 4, "frequency_cm-1": 30, "speed_km_per_s": 3.8, "lifetime_ps": 30, "percent_of_heat": 1.9}, {"branch": 3, "at": "q = (1/9, 0, −1/7)", "equivalent_wavevectors": 2, "frequency_cm-1": 23, "speed_km_per_s": 3.5, "lifetime_ps": 56, "percent_of_heat": 1.8}, {"branch": 2, "at": "q = (0, 1/15, 1/7)", "equivalent_wavevectors": 4, "frequency_cm-1": 17, "speed_km_per_s": 2.3, "lifetime_ps": 70, "percent_of_heat": 1.6}, {"branch": 3, "at": "q = (1/9, 0, 0)", "equivalent_wavevectors": 2, "frequency_cm-1": 21, "speed_km_per_s": 3.8, "lifetime_ps": 42, "percent_of_heat": 1.5}], "heat_capacity_weighted_anharmonic_linewidth_percent_of_frequency": 2.2, "cubic_forces_at_classical_thermal_displacements_percent_of_harmonic": 21, "four_phonon_percent_of_heat_carrying_phonons_scattering": 7, "tunnelling_percent_of_conductivity": 4}, "structure": {"cell": {"a": 7.117, "b": 4.17, "c": 9.127, "beta": 108.38}, "sites": [["Ba", "2e", 0.1846, 0.25, 0.379], ["Ba", "2e", 0.2083, 0.25, 0.9636], ["Zn", "2e", 0.5405, 0.25, 0.7502], ["As", "2e", 0.6603, 0.25, 0.3015], ["N", "2e", 0.8237, 0.25, 0.8279]], "relaxed_in": "r²SCAN+rVV10", "starting_structure": "a calculated one from the Alexandria database"}, "ground_state": {"method": "r²SCAN+rVV10", "program": "dft", "energy_above_hull_meV_per_atom": 0, "magnetic_order": "none"}, "notes_on_the_results": {"notes": ["The direction of the lowest principal value lies 26° from c.", "The conductivity would be 9% higher without four-phonon scattering, and 2% lower in the relaxation-time approximation.", "Our own correction for the longest sound waves, which phono3py's mesh samples poorly, gives 11% of the conductivity.", "The grains' walls are taken to scatter every phonon. The conductivity in grains includes 0.11 W/(m K) of tunnelling, which was calculated again with the walls' scattering added to the modes' widths. The values by axis within one grain include tunnelling.", "Tunnelling isn't calculated again for the mean values without four-phonon scattering and with one isotope of each element, but is held at 0.11 W/(m K).", "By the fitted force constants, the lowest optical mode at Γ is 57 cm⁻¹, with 68% of its kinetic energy on Ba (53% on Ba1 and 15% on Ba2), 20% on Zn and 11% on As; and the lowest mode of the waves that double the cell, at q = (0, 0, 1/2), is 32 cm⁻¹, moving the atoms mostly along a, with 63% of its kinetic energy on Ba (45% on Ba2 and 18% on Ba1), 17% on Zn and 16% on As. Under 40 cm⁻¹ the fit can be off by tens of cm⁻¹, and can hide a weak instability. A mode can be low because its atoms are heavy, so these shares needn't show which atom is held most loosely.", "A separate calculation of its harmonic spectrum, by frozen waves, found no imaginary mode at its own wavevectors.", "The remaining notes are on the crystal's structure and ground state.", "At its size, the gap in r²SCAN+rVV10 is typically 20 to 40% too narrow, by our tests, and can be under half the real one."]}, "run_times": {"this_property": ["Drawing of randomly displaced supercells: 2 s on 4 vCPUs (AMD EPYC).", "r²SCAN+rVV10 single point, 144 runs: from 5 s (30 atoms, 2×2×2 k-mesh) to 35 s (50 atoms, 24 k-points) on 16 vCPUs (AMD EPYC), summing to 28 min.", "r²SCAN+rVV10 single point, 2 runs (40 atoms, 4 k-points): 16 to 19 s each on 4 vCPUs (AMD EPYC).", "r²SCAN DFPT permittivity and Born charges with their ground state (10 atoms, 96 k-points, 260-point k-mesh for the density and further k-points of its own for the field's response): 1.9 min on 16 vCPUs (AMD EPYC).", "phono3py and FourPhonon, phonon Boltzmann transport with three-phonon scattering and randomly sampled four-phonon processes, after a fit of force constants to given forces (10 atoms, 945 three-phonon q-points): 4.6 min on 16 vCPUs (AMD EPYC).", "Together these used 9.2 vCPU-hours."]}}